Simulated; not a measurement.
{"material": "amorphous Al₄₅Si₂₈Zr₁₅Sr₁₂ oxide", "family": "silicate glasses and oxynitrides", "design": {"base": "Al", "second": "Zr", "second_percent": 15, "third": "Si", "third_percent": 28, "fourth": "Sr", "fourth_percent": 12, "nitrogen": 0}, "nominal_atomic_percent": {"Al": 16.95, "O": 62.34, "Si": 10.55, "Sr": 4.52, "Zr": 5.65}, "method": "One cell of this glass, which learned potentials quenched from the melt and DFT then relaxed. One cell's values scatter about the glass's. Springs kept the hot anions from pairing. So fast a quench leaves more disorder than a real glass has, and the composition may really crystallise or unmix. VASP then calculated the cells in r²SCAN+rVV10 at one k-point, without spin. A cell counts as relaxed if no force is over 0.15 eV/Å. A learned potential proposes how the ions follow a strain or a field, and directions in which it slides are pinned. That can leave one cell's modulus a fifth too high. The moduli are Voigt's averages, an upper bound. Neighbours are counted within 1.32 times the cation's usual distance to its three nearest anions, and their means are over the cations. The mean bond length averages each kind of bond's median. The formation energy is from the elements' crystals and molecules, whose runs had their own cutoff and k-meshes, with no correction. The electrons' responses are plain r²SCAN's. The spectrum is of independent electrons on a finer mesh, with the empty bands raised by HSE06's shift. Tauc's line is fitted where α is 30,000 to 200,000 per cm, and no gap is given where it ends well below the cells' lowest transitions. The index is at 633 nm, from ε∞ in a finite field, with that spectrum's dispersion.", "check_against_measurements": {"summary": "Against measurements on dense films and bulk glasses of oxides and oxynitrides, this method's mean error, and its root-mean-square error in a change, were: density 1% low and 5% (45 cases); Young's modulus 18% low and 21% (29 cases); index 1% high and 3% (34 cases); dielectric constant κ 3% low and 37% (76 cases); Tauc gap 13% low and 23% (31 cases, and 1 with no value). Over amorphous materials of all sorts, they were 1% high and 2% for 50 bond lengths, and 1% high and 13% for 53 coordination numbers. No formation energy or thermal conductivity was compared.", "properties": {"density": {"bar": "met", "least_change_taken_as_resolved": "12%"}, "Young's modulus": {"bar": "missed, with an error in a change of 21% (23% among films), against a bar of 11% and 64% for predicting no change", "least_change_taken_as_resolved": "26%"}, "refractive index": {"bar": "missed, with an error in a change of 4.1% among films, against a bar of 3.5% and 19% for predicting no change", "least_change_taken_as_resolved": "7%"}, "dielectric constant κ": {"bar": "missed, with an error in a change of 37% (45% among films), against a bar of 15% and 90% for predicting no change", "least_change_taken_as_resolved": "45%"}, "Tauc gap": {"bar": "missed, with an error in a change of 23%, against a bar of 9% and 39% for predicting no change", "least_change_taken_as_resolved": "26%"}, "mean bond length": {"bar": "missed, with an error in a change of 2.7% among films, against a bar of 2% and 22% for predicting no change", "least_change_taken_as_resolved": "4%"}, "mean coordination number": {"bar": "missed, with an error in a change of 13% (15% among films), against a bar of 10% and 69% for predicting no change", "least_change_taken_as_resolved": "17%"}}}, "atoms_in_the_cell": {"Al": 18, "O": 64, "Si": 11, "Sr": 5, "Zr": 5}, "density_g_per_cm3": 3.313, "youngs_modulus_gpa": 97.928, "mean_coordination": 4.667, "mean_bond_length_angstrom": 1.952, "formation_energy_ev_per_atom": -3.218, "static_dielectric_constant": 8.805, "refractive_index": 1.675, "tauc_gap_ev": 5.604, "bulk_modulus_gpa": 81.125, "shear_modulus_gpa": 37.699, "electronic_dielectric_constant": 2.757, "hse06_gap_between_levels_at_gamma_ev": 5.448, "failures": [], "structure_from_the_learned_potential": {"cubic_cell_side_angstrom": 11.096, "positions_angstrom": {"Al": [[2.809, 5.67, 7.469], [6.26, 10.806, 8.425], [8.167, 7.364, 6.108], [8.785, 1.538, 9.684], [6.046, 1.593, 10.665], [0.394, 3.047, 10.414], [3.563, 5.701, 10.482], [5.307, 4.086, 8.845], [6.498, 9.907, 2.581], [1.793, 7.373, 1.134], [6.785, 2.224, 7.34], [3.475, 7.423, 5.247], [6.182, 7.746, 4.585], [5.233, 8.006, 7.579], [1.359, 0.381, 5.9], [9.059, 6.213, 3.365], [7.232, 7.131, 1.316], [10.733, 2.581, 7.352]], "O": [[1.92, 6.692, 4.991], [3.348, 4.414, 0.533], [0.561, 3.447, 8.668], [3.635, 9.139, 5.078], [0.339, 0.955, 1.803], [7.856, 7.156, 4.338], [6.446, 0.594, 6.728], [1.569, 0.209, 4.214], [6.553, 5.791, 2.128], [6.806, 3.389, 2.936], [7.98, 10.839, 2.696], [6.557, 5.284, 8.668], [6.38, 8.585, 1.461], [10.56, 6.34, 4.289], [1.676, 2.089, 10.985], [0.462, 8.721, 3.897], [5.289, 5.871, 10.897], [9.491, 1.678, 8.054], [7.715, 1.178, 0.22], [0.098, 7.504, 0.764], [9.061, 8.791, 10.849], [4.026, 4.206, 2.896], [7.656, 3.222, 6.212], [5.202, 3.125, 10.272], [0.962, 1.997, 6.417], [10.252, 3.863, 6.273], [11.009, 10.555, 6.365], [0.186, 7.901, 6.41], [5.242, 1.98, 1.35], [1.995, 5.962, 2.217], [6.273, 9.503, 4.308], [9.744, 0.107, 10.315], [2.904, 0.942, 1.973], [1.248, 5.969, 8.236], [8.911, 7.438, 1.962], [7.822, 10.114, 8.845], [7.127, 1.808, 9.01], [5.037, 10.639, 1.996], [5.329, 0.145, 9.884], [9.179, 4.819, 2.058], [10.293, 9.834, 1.766], [3.009, 0.364, 6.596], [4.826, 6.694, 4.436], [3.699, 4.966, 8.876], [7.723, 6.563, 10.758], [10.307, 9.205, 8.565], [8.677, 4.538, 4.317], [5.256, 3.092, 7.405], [9.791, 2.759, 10.706], [6.458, 7.643, 6.388], [5.123, 9.739, 7.503], [8.55, 5.795, 6.622], [5.755, 7.757, 9.236], [9.211, 2.235, 2.822], [4.708, 1.118, 4.045], [2.822, 7.193, 10.821], [2.914, 4.393, 6.303], [2.337, 8.982, 1.677], [3.775, 7.115, 7.033], [0.473, 4.801, 10.704], [8.951, 8.918, 6.31], [1.625, 3.314, 2.274], [7.418, 3.903, 0.198], [9.725, 5.329, 9.11]], "Si": [[10.443, 9.172, 6.953], [0.215, 5.131, 9.083], [9.932, 8.407, 1.066], [8.764, 4.372, 5.977], [6.404, 6.392, 9.807], [4.514, 0.998, 2.428], [2.725, 4.558, 2.008], [8.384, 3.604, 2.94], [0.496, 7.455, 4.864], [9.209, 9.823, 9.603], [1.65, 1.853, 1.494]], "Sr": [[5.203, 4.198, 4.954], [1.085, 4.221, 4.768], [2.927, 2.412, 7.914], [8.344, 11.032, 5.165], [4.394, 9.237, 0.07]], "Zr": [[4.569, 10.729, 5.627], [9.216, 0.672, 1.437], [5.641, 4.153, 1.285], [9.05, 4.796, 11.011], [1.127, 10.176, 2.714]]}}, "structure_relaxed_by_dft": {"cubic_cell_side_angstrom": 11.078, "positions_angstrom": {"Al": [[2.819, 5.662, 7.456], [6.247, 10.784, 8.409], [8.155, 7.357, 6.112], [8.768, 1.533, 9.681], [6.036, 1.595, 10.647], [0.389, 3.047, 10.388], [3.566, 5.705, 10.464], [5.309, 4.078, 8.832], [6.481, 9.892, 2.579], [1.795, 7.374, 1.132], [6.773, 2.214, 7.322], [3.464, 7.41, 5.223], [6.176, 7.724, 4.573], [5.217, 7.999, 7.567], [1.376, 0.386, 5.886], [9.042, 6.201, 3.365], [7.21, 7.11, 1.324], [10.718, 2.577, 7.335]], "O": [[1.921, 6.653, 4.99], [3.342, 4.416, 0.525], [0.547, 3.463, 8.643], [3.596, 9.128, 5.054], [0.338, 0.943, 1.778], [7.853, 7.154, 4.342], [6.438, 0.584, 6.718], [1.558, 0.246, 4.194], [6.517, 5.786, 2.148], [6.779, 3.373, 2.931], [7.954, 10.83, 2.702], [6.567, 5.267, 8.668], [6.382, 8.582, 1.447], [10.548, 6.313, 4.272], [1.674, 2.075, 10.938], [0.477, 8.702, 3.899], [5.287, 5.867, 10.884], [9.492, 1.668, 8.059], [7.699, 1.163, 0.215], [0.102, 7.502, 0.761], [9.043, 8.773, 10.839], [3.978, 4.164, 2.904], [7.644, 3.2, 6.191], [5.19, 3.126, 10.262], [0.97, 1.997, 6.41], [10.228, 3.835, 6.236], [11.029, 10.527, 6.365], [0.188, 7.866, 6.404], [5.254, 1.974, 1.342], [1.998, 5.971, 2.213], [6.245, 9.486, 4.305], [9.743, 0.105, 10.309], [2.906, 0.974, 1.969], [1.27, 5.974, 8.231], [8.892, 7.424, 1.971], [7.81, 10.095, 8.838], [7.118, 1.814, 8.994], [5.012, 10.618, 2.011], [5.312, 0.149, 9.861], [9.156, 4.814, 2.047], [10.267, 9.814, 1.786], [3.02, 0.374, 6.582], [4.818, 6.679, 4.427], [3.719, 4.974, 8.86], [7.718, 6.554, 10.753], [10.307, 9.186, 8.563], [8.639, 4.544, 4.302], [5.247, 3.08, 7.399], [9.769, 2.759, 10.691], [6.446, 7.64, 6.38], [5.098, 9.728, 7.488], [8.535, 5.784, 6.618], [5.751, 7.751, 9.219], [9.202, 2.236, 2.816], [4.704, 1.14, 4.046], [2.817, 7.189, 10.8], [2.918, 4.368, 6.308], [2.344, 8.98, 1.675], [3.768, 7.109, 7.014], [0.476, 4.799, 10.692], [8.944, 8.909, 6.311], [1.58, 3.321, 2.231], [7.403, 3.891, 0.218], [9.714, 5.354, 9.098]], "Si": [[10.442, 9.149, 6.947], [0.224, 5.143, 9.07], [9.909, 8.389, 1.076], [8.74, 4.364, 5.955], [6.404, 6.389, 9.796], [4.511, 1.009, 2.426], [2.701, 4.554, 1.996], [8.358, 3.601, 2.928], [0.5, 7.421, 4.854], [9.2, 9.806, 9.594], [1.643, 1.851, 1.47]], "Sr": [[5.184, 4.172, 4.945], [1.114, 4.164, 4.76], [2.926, 2.397, 7.923], [8.337, 11.016, 5.163], [4.374, 9.242, 0.066]], "Zr": [[4.568, 10.709, 5.602], [9.201, 0.663, 1.441], [5.62, 4.14, 1.28], [9.038, 4.791, 10.989], [1.127, 10.161, 2.71]]}}, "run_times": ["melt and quench on the learned potential PET-MAD-S 1.6 (with VASP's single points, to correct its pressure), 6 runs (96 to 104 atoms): 5,725 to 6,380 s each on 4 vCPUs (AMD EPYC).", "r²SCAN+rVV10 relaxation in VASP, 6 runs (96 to 104 atoms): 234 to 790 s each on 16 vCPUs (AMD EPYC, Intel Xeon).", "r²SCAN response to a field in VASP, 4 runs (96 to 103 atoms): 1,134 to 2,473 s each on 16 vCPUs (AMD EPYC, Intel Xeon).", "r²SCAN+rVV10 force constants in VASP, 4 runs (96 to 103 atoms): 555 to 855 s each on 16 vCPUs (AMD EPYC).", "r²SCAN+rVV10 elastic constants in VASP, 6 runs (96 to 104 atoms): 837 to 1,039 s each on 16 vCPUs (AMD EPYC, Intel Xeon).", "HSE06 levels in VASP, 4 runs (96 to 103 atoms): 161 to 220 s each on 16 vCPUs (AMD EPYC).", "r²SCAN optical spectrum in VASP, 4 runs (96 to 103 atoms): 470 to 959 s each on 16 vCPUs (AMD EPYC, Intel Xeon)."]}